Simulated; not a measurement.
{"formula": "CsTlBe2F8", "space_group": "C2/m", "property": "Bader charges", "method": {"name": "r²SCAN, with Bader's analysis of the density", "program": "our DFT code", "known_error": "In our tests on over 100 crystals, our DFT code's and VASP's mean charges of an element differed by 0.01 e in the median, and by about 0.3 e at most, in perchlorates, where our DFT code's match a calculation with all the electrons."}, "notes": ["Sites are numbered by element in the order of the structure's list, and are given only where an element's atoms differ by 0.05 e or more.", "A Bader charge is not an oxidation state: in a salt it's usually smaller, and in an alloy it also counts how the atoms share the space.", "Our own script averages the atoms' charges, and gives any maximum of the density on a bond between two like atoms of a non-metal or metalloid to those atoms.", "The values leave out spin–orbit coupling.", "The remaining notes are on the crystal's structure and ground state.", "The gap of a halide in r²SCAN is typically 25 to 35% too narrow, by our tests."], "values": {"mean_charges_e": {"Cs": 0.95, "Tl": 2.02, "Be": 1.78, "F": -0.82}, "charges_of_unlike_sites_e": {"F1": -0.79, "F2": -0.89, "F3": -0.79}, "mean_basin_volumes_Å3": {"Cs": 36.7, "Tl": 14.7, "Be": 1.3, "F": 16.1}}, "structure": {"cell": {"a": 8.258, "b": 5.466, "c": 8.759, "beta": 96.75}, "sites": [["Cs", "2a", 0, 0, 0], ["Tl", "2c", 0, 0, 0.5], ["Be", "4i", 0.3869, 0, 0.6994], ["F", "4i", 0.2629, 0, 0.5481], ["F", "4i", 0.3187, 0, 0.8482], ["F", "8j", 0.0026, 0.2671, 0.3167]], "relaxed_in": "r²SCAN", "starting_structure": "a calculated one from the Alexandria database"}, "ground_state": {"method": "r²SCAN", "program": "our DFT code", "energy_above_hull_meV_per_atom": 29, "magnetic_order": "none"}, "notes_on_the_results": {"notes": ["The basins leave out 7% of the cell, where the density is under 0.001 electrons per bohr³."]}, "run_times": {"this_property": ["Our DFT code, r²SCAN single point with Bader charges (12 atoms, 243 k-points): 29 s on 4 vCPUs (Intel Xeon)."]}}